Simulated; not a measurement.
{"formula": "MgTiPd2Sb2", "space_group": "I-42d", "property": "refractive index and optical absorption", "method": {"name": "r²SCAN by independent particles, moved to HSE06's gap, without excitons, local fields, phonons or spin–orbit coupling", "program": "dft", "known_error": "In our tests on 54 crystals with direct gaps over 1.2 eV, it missed the refractive index measured below the gap by 3% on average, while Abbe numbers were about a quarter too high, and absorption near the edge was often only half the measured."}, "notes": ["If p, d or f levels of Sb form a band edge, spin–orbit coupling mixes them, which can brighten a weak or forbidden transition, though not one that parity forbids.", "The onsets share the error of HSE06's gap. In our tests on nine compounds of Pd, Pt or Ir without moments, none an oxide, fluoride or chloride, HSE06 missed the measured gap by 0.3 eV on average, either way."], "caution": "The crystal's structure or ground state is in some doubt; see the notes after the results.", "values": {"refractive_index_at_long_wavelengths": 4.49, "electronic_permittivity": 20.2, "refractive_index_at_589_nm": 4.35, "refractive_index_at_589_nm_by_polarisation": {"across c": 4.54, "along c": 3.94}, "birefringence_at_long_wavelengths": 0.026, "birefringence_at_589_nm": 0.594, "abbe_number": null, "onset_of_direct_absorption_at_1_per_μm_eV": 1.02, "onset_above_band_gap_eV": 0.37, "onset_of_direct_absorption_at_10_per_μm_eV": 1.24, "direct_absorption_at_589_nm_per_μm": 47, "efficiency_of_an_ideal_solar_cell_0.5_μm_thick_by_direct_absorption_percent": 16.2}, "structure": {"cell": {"a": 6.217, "c": 12.524}, "sites": [["Mg", "4a", 0, 0, 0], ["Ti", "4b", 0, 0, 0.5], ["Pd", "8d", 0.267, 0.25, 0.125], ["Sb", "8c", 0, 0, 0.2459]], "relaxed_in": "r²SCAN", "starting_structure": "a calculated one from the Open Quantum Materials Database"}, "ground_state": {"method": "r²SCAN", "program": "dft", "energy_above_hull_meV_per_atom": 0, "magnetic_order": "none"}, "notes_on_the_results": {"notes": ["Every transition is moved up by 0.17 eV, which makes the least direct gap 0.67 eV, as in HSE06. The band gap in HSE06 is 0.65 eV, and without phonons nothing is absorbed between the two.", "The transition across r²SCAN's least direct gap, at Γ, is forbidden or nearly so: its Kane energy 2|p|²/m is under 0.01 eV. The first transition at that point whose mean Kane energy is 1 eV or more lies 1.38 eV higher.", "Direct absorption that is under 1 per μm, but can still matter in a thick piece, begins at the least direct gap of 0.67 eV.", "The polarisations' onsets lie close together: their spread, from where one reaches 1 per μm to where all do, is 0.02 eV.", "Up to 8 eV, the mean ε₂, smoothed by 0.1 eV, has peaks of 22 at 1.7 eV, 23 at 2.9 eV and 13 at 4.6 eV.", "Light of 589 nm lies above the direct gap, so the index there is the real part of a complex one, which we haven't tested and which can change fast with the wavelength. The mean index doesn't rise from 656 nm to 486, where it is 4.38 and 4.06, so it has no Abbe number.", "Sunlight (AM1.5G) offers 61.1 mA/cm² above the band gap of 0.65 eV, of which a film 500 nm thick on a mirror, with no reflection at its front, absorbs 48.1. With only the radiative loss of a perfect absorber with that gap, a film's efficiency would be 16.2%.", "The remaining notes are on the crystal's structure and ground state.", "Without spin–orbit coupling, a narrow gap in r²SCAN of a compound of Sb, Te, Hg or Tl can be too wide as well as too narrow."]}, "run_times": {"this_property": ["HSE06 single point with band energies (12 atoms, 75 k-points, bands at 5 k-points): 38 s on 16 vCPUs (AMD EPYC).", "r²SCAN single point with independent-particle optics (12 atoms, 147 k-points, 165 bands, k·p interpolation between the k-points): 80 s on 4 vCPUs (AMD EPYC).", "r²SCAN single point with independent-particle optics (12 atoms, 147 k-points, 1 k-point for the optics, 48 empty bands): 31 s on 4 vCPUs (AMD EPYC).", "Together these used 18 vCPU-minutes."]}}